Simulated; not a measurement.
{"formula": "HfRh3", "space_group": "Pm-3m", "property": "sound speeds, the Debye temperature, and rough estimates of the thermal conductivity", "method": {"name": "Christoffel's equation for sound, starting from the crystal as relaxed in vdW-DF-cx", "program": "VASP 6.6.1", "run_in": "vdW-DF-cx", "by_quantity": ["Debye temperature, longitudinal speed of sound, transverse speed of sound: vdW-DF-cx, from the elastic constants"], "in_general": "The elastic constants, from strained cells in the ground state's own method, give the speeds and the Debye temperature. Cahill's model gives the conductivity of a glass, and Slack's formula a rough one for the crystal, with no scattering calculated and the anharmonicity guessed from Poisson's ratio. In our test on 51 measured crystals, with r²SCAN's elastic constants, Slack's was typically off by a factor of 2.6, either way. The ground state's own program gives the stresses. Our own scripts fit the elastic constants to them, and apply the published formulas."}, "structure": {"cell": {"a": 3.898}, "sites": [["Hf", "1a", 0, 0, 0], ["Rh", "3c", 0, 0.5, 0.5]], "relaxed_in": "vdW-DF-cx", "starting_structure": "a measured one from the Crystallography Open Database"}, "values": {"longitudinal_sound_speed_of_a_polycrystal_in_km/s": 5.53, "shear_sound_speed_of_a_polycrystal_in_km/s": 3.06, "Debye_mean_of_the_sound_speeds_in_km/s": 3.38, "highest_sound_speed_in_any_direction_in_km/s": 5.87, "lowest_sound_speed_in_any_direction_in_km/s": 2.5, "acoustic_impedance_of_a_polycrystal_in_MRayl": 75.5, "Debye_temperature_from_the_elastic_constants_in_K": 410, "least_lattice_thermal_conductivity_at_300_K_by_Cahill's_model_in_W/(m_K)": 0.95, "lattice_thermal_conductivity_at_300_K_by_Slack's_formula_in_W/(m_K)": null}, "notes_on_the_results": {"notes": ["Sound, from the elastic constants by VASP's vdW-DF-cx: in a polycrystal 5.53 km/s lengthwise and 3.06 in shear, from a bulk modulus of 247 GPa, a shear modulus of 128 GPa and a density of 13.66 g/cm³. Its acoustic impedance is 75.5 MRayl.", "The three waves' speeds in km/s are 5.14, 3.51 and 3.51 along a. Over all directions they range from 2.50 to 5.87.", "Debye temperature: 410 K, from a mean speed of 3.38 km/s, which is over the single crystal's directions and weights the slowest waves most.", "Cahill's model gives 0.95 W/(m K) at 300 K for the conductivity that its lattice would have as a glass, which is roughly the least that it could have.", "In vdW-DF-cx it is a metal, whose electrons carry and scatter heat, so Slack's estimate is left out."]}, "run_times": {"this_calculation": ["The learned potential PET-OMat, finite-difference Hessian to precondition DFT's relaxation, 2 runs (4 atoms): 1 s each on 4 vCPUs (AMD EPYC).", "VASP, vdW-DF-cx relaxation in a fixed cell for the elastic constants, 2 runs (4 atoms, 19×19×19 k-mesh, 1 step): 5.7 to 6.7 min each on 16 vCPUs.", "Together these used 3.3 vCPU-hours."]}}